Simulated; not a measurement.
{"formula": "Bi5Nb3O15", "space_group": "Pnc2", "property": "surface energy and band edges", "of": {"face": "(1 1 0)", "terminations": ["BiO (out of BiO4), with O (out of Bi2O2) at 0.40 Å, O at 0.79 Å, O at 0.90 Å and BiNb at 1.29 Å beneath it as cut", "O, with Bi2O (out of Bi2O2) at 0.65 Å, 3 O (out of BiO4) at 0.98 Å and Nb at 1.34 Å beneath it as cut"]}, "method": {"name": "r²SCAN+rVV10 on a slab", "program": "dft"}, "notes": ["The cut isn't flat, but goes round some atoms.", "The slab's two sides differ, so its energy and stress are their means, and any pair of numbers is in the order of the terminations.", "The slab is bare and stoichiometric. A learned potential (PET-OMat) chose its cut.", "The values leave out spin–orbit coupling.", "The remaining notes are on the crystal's structure and ground state.", "The gap in r²SCAN+rVV10 is typically 20 to 30% too narrow, by our tests."], "caution": "Some of these results are doubtful; see the notes after them.", "structure": {"cell": {"a": 21.428, "b": 5.459, "c": 5.53}, "sites": [["Bi", "2a", 0, 0, 0], ["Bi", "4c", 0.257, 0.0097, 0.0581], ["Bi", "4c", 0.3765, 0.5206, 0.0155], ["Nb", "2b", 0.5, 0, 0.0751], ["Nb", "4c", 0.1093, 0.0004, 0.5808], ["O", "2a", 0, 0, 0.6177], ["O", "4c", 0.0904, 0.771, 0.8681], ["O", "4c", 0.0885, 0.2445, 0.853], ["O", "4c", 0.1919, 0.0082, 0.5864], ["O", "4c", 0.3063, 0.7496, 0.3251], ["O", "4c", 0.3084, 0.2444, 0.3134], ["O", "4c", 0.4117, 0.5922, 0.6356], ["O", "4c", 0.4804, 0.2458, 0.3635]], "relaxed_in": "r²SCAN+rVV10", "starting_structure": "a calculated one from the Materials Project", "slab": {"atoms": 138, "thickness_A": 15.9, "surface_cell": {"a": 5.53, "b": 22.11, "gamma": 90.0}}}, "values": {"mean_surface_energy_J_per_m2": null, "ionisation_energy_eV": null, "electron_affinity_eV": null}, "ground_state": {"method": "r²SCAN+rVV10", "program": "dft", "energy_above_hull_meV_per_atom": 14, "magnetic_order": "none"}, "notes_on_the_results": {"notes": ["As cut, the slab has an electric field inside, from a polar cut or from charge that passes between its sides, and it wasn't relaxed. Another termination of this face needn't have one. Such a field tilts a slab's levels, and makes its energy depend on its thickness. So its figures are unreliable, and none is given as a value.", "The cut breaks 11.4 Bi–O (2.19 to 2.67 Å) and 4.9 Nb–O (2.06 to 2.13 Å) bonds per nm², besides 5.7 Bi–O (2.79 to 2.98 Å) contacts, for the two new faces together."], "on_the_method": {"known_error": "None applies, since it gives no value."}}, "run_times": {"this_property": ["The learned potential PET-OMat, first guess at the structure, which DFT may not use (46 atoms): 10 s on 4 vCPUs (AMD EPYC).", "The learned potential PET-OMat, screening and relaxations of candidate slabs, 6 runs: from 11 s (at most 128 atoms) to 16 min (at most 200 atoms, 10 faces) on 16 vCPUs, summing to 38 min.", "r²SCAN+rVV10 single point, 19 runs: from 16 s (46 atoms, 20 k-points) to 11 min (138 atoms, 30 k-points, cell with vacuum) on 16 vCPUs (AMD EPYC), summing to 53 min.", "r²SCAN+rVV10 single point, 2 runs (276 atoms, 21 k-points, cell with vacuum): 28 to 32 min each on 32 vCPUs (Intel Xeon).", "r²SCAN+rVV10 relaxation in a fixed cell, 4 runs (cell with vacuum): from 63 s (92 atoms, 3 k-points, 9 steps) to 6.3 min (184 atoms, 6 k-points, 12 steps) on 16 vCPUs, summing to 12 min.", "r²SCAN+rVV10 single point with band energies, 4 runs: from 14 s (46 atoms, 18 k-points, bands at 1 k-point) to 7.4 min (184 atoms, 8 k-points, bands at 22 k-points, cell with vacuum) on 16 vCPUs (AMD EPYC), summing to 11 min.", "HSE06 single point with band energies (46 atoms, 18 k-points, bands at 2 k-points): 99 s on 32 vCPUs (Intel Xeon).", "HSE06 single point (92 atoms, 6 k-points, cell with vacuum): 42 min on 32 vCPUs (AMD EPYC).", "HSE06 single point (92 atoms, 3 k-points, cell with vacuum): 71 min on 16 vCPUs (AMD EPYC).", "Together these used 105 vCPU-hours.", "These runs were for 6 cuts of its faces together."]}}